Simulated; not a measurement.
{"formula": "Zr6C4As", "space_group": "Cmcm", "property": "electric field gradients and quadrupole couplings", "method": {"name": "r²SCAN", "program": "dft", "known_error": "In our tests on 74 crystals, 83 quadrupole couplings of various elements lay typically 10% from the measured ones, and within 25% four times in five, though small ones can be far off."}, "notes": ["The gradients are for atoms at rest. Vzz is the tensor's principal value of largest size. A coupling is the size of eQVzz/h, for the isotope's tabulated quadrupole moment Q (Stone, IAEA, INDC(NDS)-0833, 2021). A site's number counts its element's sites in the structure's order."], "structure": {"cell": {"a": 3.425, "b": 11.143, "c": 17.459}, "sites": [["Zr", "4a", 0, 0, 0], ["Zr", "4c", 0, 0.1532, 0.25], ["Zr", "8f", 0, 0.2747, 0.5777], ["Zr", "8f", 0, 0.462, 0.1511], ["C", "8f", 0, 0.0898, 0.1238], ["C", "8f", 0, 0.3609, 0.0401], ["As", "4c", 0, 0.8377, 0.25]], "relaxed_in": "r²SCAN", "starting_structure": "a guess, made by putting other elements into another crystal's structure, and relaxing or resizing it with learned potentials"}, "values": {"sites": {"Zr1": {"Vzz_1e21_V_per_m2": -3.91, "asymmetry": 0.41, "isotope": "91Zr", "quadrupole_coupling_size_MHz": 16.6, "highest_NQR_line_MHz": 4.84}, "Zr2": {"Vzz_1e21_V_per_m2": 10.5, "asymmetry": 0.67, "isotope": "91Zr", "quadrupole_coupling_size_MHz": 44.6, "highest_NQR_line_MHz": 12.4}, "Zr3": {"Vzz_1e21_V_per_m2": 8.35, "asymmetry": 0.04, "isotope": "91Zr", "quadrupole_coupling_size_MHz": 35.5, "highest_NQR_line_MHz": 10.7}, "Zr4": {"Vzz_1e21_V_per_m2": -6.14, "asymmetry": 0.76, "isotope": "91Zr", "quadrupole_coupling_size_MHz": 26.1, "highest_NQR_line_MHz": 7.19}, "C1": {"Vzz_1e21_V_per_m2": 0.31, "asymmetry": 0.52}, "C2": {"Vzz_1e21_V_per_m2": -1.13, "asymmetry": 0.26}, "As": {"Vzz_1e21_V_per_m2": -7.75, "asymmetry": 0.53, "Vzz_axis": "along a", "isotope": "75As", "quadrupole_coupling_size_MHz": 58.3, "highest_NQR_line_MHz": 30.5}}}, "ground_state": {"method": "r²SCAN", "program": "dft", "energy_above_hull_meV_per_atom": 0, "magnetic_order": "none"}, "notes_on_the_results": {"notes": ["By Löwdin's projections, As's p orbital along the axis of Vzz holds 1.33 electrons, and the two across it 1.30 each on average. These counts move charge from anions to cations, so they compare only between sites with like neighbours, and to about 0.03 electron. In our tests an imbalance of under 0.2 electron followed the gradient poorly.", "At Zr1, Zr2, Zr3, Zr4, C1 and C2, a coarser mesh of k-points may change the gradient by up to a quarter, or by 0.04 × 10²¹ V/m² where it is small."]}, "run_times": {"this_property": ["r²SCAN single point with electric field gradients, 2 runs (22 atoms): 21 s (300 k-points) and 29 s (588 k-points) on 16 vCPUs (AMD EPYC).", "r²SCAN single point (22 atoms, 300 k-points): 33 s on 16 vCPUs (AMD EPYC).", "Together these used 22 vCPU-minutes."]}}